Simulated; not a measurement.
{"formula": "GeSiS4", "space_group": "I-4", "property": "vacancy", "of": {"defect": "S vacancy", "charge": 0}, "method": {"name": "r²SCAN supercell, relaxed in a fixed cell", "program": "dft", "known_error": "In 25 pure metals the vacancy's energy was 0.3 eV from the measured one on average and up to 1.1 eV off, and five vacancies other than O's in compounds with a gap were 0.2 to 1.1 eV too low; no alloy or metallic compound was checked, and of magnetic compounds only two oxides, whose O vacancies were 0.3 and 0.9 eV too high."}, "notes": ["It is in a supercell of 60 atoms that repeats every 10.5 Å.", "In the compound the chemical potential of S is at most its element's, and wherever it is lower, the vacancy costs less by as much.", "Only the neutral defect was calculated, though in a crystal with a gap a charged one may cost less.", "The remaining notes are on the crystal's structure and ground state.", "The gap in r²SCAN is typically 20 to 30% too narrow, by our tests."], "structure": {"cell": {"a": 5.616, "c": 8.853}, "sites": [["Ge", "2a", 0, 0, 0], ["Si", "2c", 0, 0.5, 0.25], ["S", "8g", 0.223, 0.2591, 0.1288]], "relaxed_in": "r²SCAN", "starting_structure": "a calculated one from the Alexandria database"}, "values": {"formation_energy_with_its_atom_put_in_its_element_eV": 2.02, "the_same_with_no_atom_moved_eV": 2.82, "element_as": "orthorhombic S₈ (space group Fddd)", "change_of_net_moment_muB": 0.0}, "ground_state": {"method": "r²SCAN", "program": "dft", "energy_above_hull_meV_per_atom": 9, "magnetic_order": "none"}, "notes_on_the_results": {"notes": ["Relaxing moves the nearest atoms: 1 Si by 0.21 Å inwards; 1 Ge by 0.39 Å inwards. The distances that shorten by 0.4 Å or more, to under 3.6 Å, are 1 Ge–Si from 3.58 to 2.67 Å and 1 Ge–S from 3.88 to 3.43 Å.", "The crystal's gap in r²SCAN is 2.79 eV, and the vacancy leaves no level deep in it, and no free electrons or holes. Its empty levels lie down to about 0.2 eV under the conduction band, and its filled levels lie in the valence band or near it, so any electrons that it frees lie that low, which doesn't rule out a deep donor.", "A learned potential (PET-OMat) gave DFT its first guess, and found no other low minimum by pushing the atoms around this vacancy. From the undistorted crystal, DFT reached the same energy."]}, "run_times": {"this_property": ["The learned potential PET-OMat, relaxations of a supercell with a vacancy (59 atoms, 1 defect position): 26 s on 16 vCPUs (AMD EPYC).", "r²SCAN relaxation in a fixed cell, 3 runs (4 k-points): from 28 s (59 atoms, 5 steps) to 36 s (59 atoms, 9 steps) on 16 vCPUs (Intel Xeon), summing to 95 s.", "r²SCAN single point, 6 runs (59 atoms): from 14 s (4 k-points) to 32 s (12 k-points) on 16 vCPUs (Intel Xeon), summing to 2.4 min.", "r²SCAN single point, 2 runs (6 atoms): 4 s (40 k-points) and 11 s (120 k-points) on 4 vCPUs.", "Together these used 71 vCPU-minutes.", "Its runs, timed or not, include those on the perfect crystal, but not any shared ones behind its element's energy."]}}